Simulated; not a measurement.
{"material": "amorphous SiO₂/largely crystalline HfO₂ with an oxide layer of 50% Pm and 50% Sm, at 10.9×10¹⁴ cations/cm²", "family": "thinner and thicker dipole layers between amorphous silica and largely crystalline hafnia", "design": {"dopant": "Pm", "codopant": "Sm", "share": 50, "cations": 12}, "added_cations_1e14_per_cm2": {"Pm": 5.44, "Sm": 5.44}, "method": "Learned potentials made this structure. NEP89 quenched the two films, and PET-MAD relaxed them, and then, with every mass set to 25 u, melted the middle of the stack at 5000 K, held it at 3200 K for 4.5 ps, cooled it to 1400 K in 9 ps and then to 100 K, and relaxed it. r²SCAN in our DFT code at 500 eV (PAW, Γ point, dipole correction) then relaxed it for up to 12 steps, towards 0.12 eV/Å. Atoms tagged 0 stayed where the potentials put them, and those tagged 2 moved as one body. The undoped stacks' and crystalline oxides' values were calculated beforehand in our DFT code, with the same PAW files. A threshold shift is the vacuum step of a blank, which is the same stack with a layer of HfO₂, less this stack's. The learned potential is poor for open 4f shells, so it melted La in place of Pm, and only the DFT relaxation tells the two apart. There Pm is trivalent, with its 4f electrons held in the core, so their levels are left out of the gap. The learned potential is poor for open 4f shells, so it melted Y in place of Sm, and only the DFT relaxation tells the two apart. There Sm is trivalent, with its 4f electrons held in the core, so their levels are left out of the gap. The blank's layer has as many cations as this one. What HSE06 adds to the blank is taken from a blank with eight. No cell was tested for whether bonds still join the silica to the hafnia.", "check_against_measurements": "At this dose the method failed its check. With La, Al and Y, mean shifts from the blank were 0.37 V off, where predicting no shift gives 0.29, though the three came out in the measured order. From the stack with no layer, which wasn't the check's zero, they were 0.20 V off. The measured values were interpolated or scaled from other doses, and the other elements and quantities are unchecked at this one. No measured shift was compared for Pm. No measured shift was compared for Sm.", "limits": "There is no silicon channel, gate metal or fixed charge, and the layer was put at the interface by hand. The potentials have no explicit long-range electrostatics. PET-MAD's energies favour large dipoles more than r²SCAN's do, so it probably exaggerates differences between layers. The slab's free faces can set its gap. The melt's height is fixed by an assumed volume for each oxide, which the added thickness mostly repeats.", "note": "This is one small glass. Its step scatters from glass to glass by 0.6 to 1.2 V, depending on the layer, so only the mean of many is a prediction. A state's shares are as our DFT code divides it among the atoms, and another division would give other shares.", "caution": "Some of these results are doubtful; see the notes after them.", "zero_of_the_shifts": "The blank only adds HfO₂ to HfO₂, which should shift nothing, yet its vacuum step lies 0.41 ± 0.05 V from that of the stack with no layer, for an unknown cause. So the zero of these shifts is unsure by about that much, and those from the blank were mostly more negative than the measured ones.", "threshold_shift_of_all_cells_V": {"mean": -0.766, "standard_error": 0.071, "cells": 128, "mean_from_the_stack_with_no_layer": -0.356}, "r2SCAN": {"vacuum_step_hafnia_less_silica_eV": -0.172, "slab_gap_eV": 3.786, "highest_filled_state_shares": {"O": 0.95, "Si": 0.0, "Hf": 0.05, "Pm": 0.0, "Sm": 0.0}, "lowest_empty_state_shares": {"O": 0.6, "Si": 0.05, "Hf": 0.14, "Pm": 0.1, "Sm": 0.11}, "threshold_shift_V": -1.28, "largest_force_left_eV_per_angstrom": 0.048, "dopants": {"Pm": {"effective_coordination_number": 5.45, "oxygen_bond_angstrom": 2.375, "share_of_its_oxygens_on_Si": 0.39, "share_of_its_oxygens_on_Hf": 0.54}, "Sm": {"effective_coordination_number": 5.66, "oxygen_bond_angstrom": 2.342, "share_of_its_oxygens_on_Si": 0.45, "share_of_its_oxygens_on_Hf": 0.59}}, "Si_O_Si_bridges": 40, "oxygens_on_one_Si": 16, "O_O_bonds": 0}, "structure_from_the_learned_potentials": {"cell_angstrom": [10.5, 10.5, 30.0], "elements": "O Si O Si O O Si Si O Si O Si O O O O Si O O O O Si Si O O O Si O O O O O Si O O O O Si O O O O Si O O Si Si Si O O O Si O O Si O O O O O O Si Si O O O O O Si Si Si Si O O O O O Hf O Hf O Hf O O O O Hf O O O Hf O O O Hf Hf O O O O O Hf O O O Hf O O O O O Hf Hf Hf Hf Hf Hf O O Hf O O O O Hf Hf O Hf O O Hf O Hf O O O O Hf Hf Hf O O O O O Pm O Pm O O O Sm O O Pm Sm O Pm O Pm Sm Sm Sm O Pm O O O O Sm O O O O", "tags": "110001111000001110101000011001101010100010010100000011001001111111111100121211121111221212211211111221221222122112122122212212122222111122121211111111111111111111111111111111", "positions_angstrom": [[1.13, 9.189, 13.734], [8.108, 3.132, 13.768], [5.775, 4.204, 5.326], [0.482, 7.724, 5.969], [7.397, 4.171, 7.336], [2.93, 3.556, 9.679], [5.802, 0.919, 9.86], [4.24, 7.925, 11.733], [1.618, 5.096, 11.294], [7.151, 4.893, 5.889], [1.87, 5.605, 8.204], [2.647, 4.184, 8.215], [4.549, 8.046, 6.227], [10.038, 4.964, 7.2], [6.606, 2.252, 9.322], [6.823, 5.288, 10.352], [6.18, 6.615, 9.675], [0.224, 9.252, 5.424], [7.415, 7.721, 9.605], [6.677, 8.81, 7.34], [6.827, 3.342, 14.761], [1.114, 0.074, 5.877], [10.056, 5.0, 5.569], [2.691, 8.866, 8.13], [0.391, 0.531, 7.245], [10.063, 5.76, 12.504], [2.158, 3.562, 11.082], [0.072, 7.45, 7.544], [1.223, 1.496, 5.096], [10.231, 5.974, 9.735], [0.909, 2.473, 11.06], [8.544, 4.627, 5.065], [3.145, 9.836, 9.43], [0.797, 4.043, 5.089], [2.879, 3.184, 12.452], [3.434, 2.932, 5.38], [6.917, 10.198, 9.708], [5.918, 7.465, 6.858], [4.088, 4.281, 7.479], [10.306, 6.548, 5.087], [5.544, 8.418, 12.581], [8.363, 1.619, 7.43], [0.286, 5.98, 8.225], [4.546, 7.715, 15.566], [2.669, 10.062, 5.93], [6.808, 4.947, 11.951], [9.507, 0.617, 8.053], [7.537, 9.067, 8.685], [5.611, 6.534, 8.15], [2.092, 7.518, 5.917], [8.942, 9.605, 8.157], [4.738, 3.371, 6.283], [8.602, 1.586, 13.618], [9.853, 1.12, 9.548], [7.131, 2.637, 7.82], [1.788, 3.089, 7.342], [5.323, 4.742, 12.577], [5.706, 2.26, 7.053], [6.842, 6.506, 5.921], [3.396, 7.201, 12.926], [5.593, 1.115, 11.437], [0.621, 0.957, 10.525], [3.929, 3.714, 16.56], [4.878, 6.967, 10.566], [5.146, 3.882, 17.668], [3.431, 9.027, 10.821], [4.444, 0.311, 9.129], [1.887, 0.312, 9.772], [0.198, 8.933, 12.426], [0.375, 6.18, 11.217], [1.808, 2.898, 5.705], [3.081, 8.616, 6.565], [0.721, 8.328, 19.748], [1.95, 9.166, 24.931], [4.529, 8.452, 17.961], [5.45, 9.164, 24.927], [7.262, 6.373, 15.72], [2.576, 8.766, 18.285], [9.045, 10.294, 21.304], [3.701, 2.766, 24.493], [1.853, 0.358, 21.348], [3.65, 0.584, 20.385], [1.948, 0.169, 18.874], [8.793, 6.81, 19.278], [3.703, 4.236, 23.102], [7.202, 4.234, 23.112], [7.859, 7.676, 17.523], [1.959, 6.723, 24.876], [4.088, 2.604, 20.13], [0.2, 4.238, 23.115], [7.199, 2.762, 24.498], [7.034, 1.991, 17.295], [3.76, 6.216, 19.249], [8.949, 6.722, 24.883], [4.324, 7.238, 20.876], [0.353, 10.203, 20.264], [7.308, 3.93, 19.478], [6.459, 6.288, 18.2], [2.296, 7.034, 17.15], [1.954, 3.914, 24.923], [7.204, 1.509, 22.912], [4.536, 6.566, 17.352], [3.708, 6.764, 22.917], [0.192, 1.512, 22.917], [9.02, 5.26, 21.246], [5.453, 5.353, 23.4], [0.198, 9.484, 23.118], [7.203, 6.762, 22.921], [6.22, 7.901, 20.567], [3.699, 9.484, 23.111], [8.948, 3.913, 24.931], [5.841, 2.396, 19.023], [0.103, 6.52, 20.581], [3.701, 8.015, 24.504], [0.394, 5.893, 17.091], [0.2, 8.017, 24.511], [8.95, 5.354, 23.407], [1.851, 5.665, 21.308], [5.451, 1.47, 24.863], [7.2, 8.014, 24.507], [3.699, 1.509, 22.912], [0.804, 2.951, 19.747], [7.202, 9.481, 23.113], [5.452, 6.72, 24.877], [8.203, 0.42, 17.75], [0.198, 2.766, 24.501], [5.394, 0.046, 21.276], [5.451, 0.098, 23.394], [0.202, 6.765, 22.926], [8.948, 9.165, 24.935], [1.948, 0.101, 23.4], [5.448, 3.912, 24.924], [7.222, 5.836, 20.229], [3.417, 8.925, 20.24], [4.191, 5.108, 15.694], [9.843, 0.926, 19.006], [1.948, 1.474, 24.868], [8.948, 0.101, 23.401], [7.165, 9.769, 20.684], [1.953, 5.354, 23.401], [7.367, 6.182, 12.865], [8.946, 1.471, 24.874], [8.022, 9.233, 18.941], [5.462, 5.504, 21.252], [9.195, 4.171, 14.366], [0.975, 1.921, 17.465], [2.514, 3.89, 17.391], [1.028, 4.109, 13.881], [9.715, 0.54, 16.458], [0.695, 7.795, 11.374], [4.753, 0.704, 18.577], [5.466, 6.45, 14.061], [5.686, 0.402, 14.182], [7.263, 9.431, 16.604], [7.049, 10.127, 12.634], [9.027, 6.573, 14.269], [2.561, 9.633, 16.433], [4.942, 10.307, 16.288], [9.62, 7.358, 16.62], [4.916, 2.491, 13.428], [2.563, 4.266, 19.768], [10.337, 0.523, 14.451], [7.488, 4.205, 16.738], [7.619, 3.555, 12.246], [9.296, 2.757, 20.661], [7.31, 1.142, 19.736], [9.68, 4.335, 17.069], [0.996, 2.158, 15.006], [0.878, 6.077, 15.062], [2.412, 7.856, 14.967], [3.994, 2.357, 15.712], [0.813, 5.615, 19.02], [0.161, 10.467, 11.761], [9.221, 8.725, 13.106]]}, "structure_after_r2SCAN": {"cell_angstrom": [10.5, 10.5, 30.0], "elements": "O Si O Si O O Si Si O Si O Si O O O O Si O O O O Si Si O O O Si O O O O O Si O O O O Si O O O O Si O O Si Si Si O O O Si O O Si O O O O O O Si Si O O O O O Si Si Si Si O O O O O Hf O Hf O Hf O O O O Hf O O O Hf O O O Hf Hf O O O O O Hf O O O Hf O O O O O Hf Hf Hf Hf Hf Hf O O Hf O O O O Hf Hf O Hf O O Hf O Hf O O O O Hf Hf Hf O O O O O Pm O Pm O O O Sm O O Pm Sm O Pm O Pm Sm Sm Sm O Pm O O O O Sm O O O O", "tags": "110001111000001110101000011001101010100010010100000011001001111111111100121211121111221212211211111221221222122112122122212212122222111122121211111111111111111111111111111111", "positions_angstrom": [[0.915, 9.019, 13.68], [8.104, 3.128, 13.67], [5.775, 4.204, 5.326], [0.482, 7.724, 5.969], [7.397, 4.171, 7.336], [2.954, 3.556, 9.673], [5.813, 0.927, 9.861], [4.317, 7.989, 11.652], [1.65, 5.143, 11.234], [7.151, 4.893, 5.889], [1.87, 5.605, 8.204], [2.647, 4.184, 8.215], [4.549, 8.046, 6.227], [10.038, 4.964, 7.2], [6.618, 2.253, 9.316], [6.872, 5.235, 10.235], [6.242, 6.599, 9.645], [0.224, 9.252, 5.424], [7.474, 7.698, 9.557], [6.677, 8.81, 7.34], [6.762, 3.374, 14.563], [1.114, 0.074, 5.877], [10.056, 5.0, 5.569], [2.691, 8.866, 8.13], [0.391, 0.531, 7.245], [10.059, 5.629, 12.444], [2.18, 3.602, 11.076], [0.072, 7.45, 7.544], [1.223, 1.496, 5.096], [10.187, 5.91, 9.706], [0.936, 2.504, 11.033], [8.544, 4.627, 5.065], [3.163, 9.875, 9.389], [0.797, 4.043, 5.089], [2.844, 3.253, 12.48], [3.434, 2.932, 5.38], [6.91, 10.188, 9.714], [5.918, 7.465, 6.858], [4.088, 4.281, 7.479], [10.306, 6.548, 5.087], [5.602, 8.529, 12.481], [8.363, 1.619, 7.43], [0.286, 5.98, 8.225], [4.69, 7.937, 15.49], [2.669, 10.062, 5.93], [6.881, 4.885, 11.834], [9.507, 0.617, 8.053], [7.537, 9.067, 8.685], [5.611, 6.534, 8.15], [2.092, 7.518, 5.917], [8.942, 9.605, 8.157], [4.738, 3.371, 6.283], [8.581, 1.568, 13.568], [9.866, 1.144, 9.533], [7.131, 2.637, 7.82], [1.788, 3.089, 7.342], [5.4, 4.611, 12.432], [5.706, 2.26, 7.053], [6.842, 6.506, 5.921], [3.465, 7.236, 12.804], [5.591, 1.158, 11.432], [0.657, 0.996, 10.482], [3.792, 3.992, 16.429], [4.968, 6.984, 10.55], [4.986, 4.1, 17.567], [3.454, 9.056, 10.76], [4.465, 0.343, 9.094], [1.921, 0.373, 9.709], [0.065, 8.949, 12.304], [0.342, 6.143, 11.174], [1.808, 2.898, 5.705], [3.081, 8.616, 6.565], [0.645, 8.591, 19.634], [1.923, 9.451, 24.803], [4.449, 8.656, 17.874], [5.423, 9.449, 24.799], [7.289, 6.434, 15.595], [2.474, 8.971, 18.114], [9.015, 10.614, 21.185], [3.674, 3.052, 24.365], [1.837, 0.574, 21.196], [3.63, 0.737, 20.212], [1.823, 0.397, 18.671], [8.75, 7.06, 19.285], [3.676, 4.521, 22.974], [7.175, 4.52, 22.983], [7.959, 7.824, 17.512], [1.932, 7.008, 24.748], [4.12, 2.739, 20.02], [0.173, 4.524, 22.987], [7.173, 3.047, 24.37], [6.968, 2.131, 17.136], [3.765, 6.434, 19.129], [8.923, 7.007, 24.755], [4.263, 7.479, 20.753], [0.315, 10.493, 20.104], [7.289, 4.104, 19.351], [6.488, 6.52, 18.12], [2.265, 7.182, 17.075], [1.927, 4.2, 24.795], [7.177, 1.795, 22.784], [4.592, 6.782, 17.288], [3.682, 7.049, 22.789], [0.166, 1.798, 22.789], [8.994, 5.442, 21.132], [5.426, 5.638, 23.271], [0.171, 9.77, 22.989], [7.176, 7.048, 22.792], [6.169, 8.129, 20.445], [3.672, 9.769, 22.982], [8.921, 4.199, 24.803], [5.781, 2.583, 18.843], [0.068, 6.787, 20.483], [3.675, 8.3, 24.376], [0.583, 5.817, 17.004], [0.173, 8.303, 24.383], [8.923, 5.64, 23.279], [1.885, 6.023, 21.201], [5.425, 1.756, 24.735], [7.174, 8.3, 24.379], [3.672, 1.794, 22.783], [0.751, 3.17, 19.717], [7.176, 9.767, 22.985], [5.425, 7.005, 24.749], [8.142, 0.591, 17.682], [0.172, 3.052, 24.373], [5.348, 0.24, 21.147], [5.424, 0.383, 23.266], [0.175, 7.05, 22.797], [8.921, 9.451, 24.807], [1.922, 0.387, 23.272], [5.421, 4.197, 24.796], [7.185, 6.014, 20.156], [3.34, 9.131, 20.065], [4.061, 5.415, 15.621], [9.718, 1.279, 18.931], [1.922, 1.76, 24.74], [8.922, 0.387, 23.273], [7.141, 9.98, 20.599], [1.926, 5.64, 23.273], [7.411, 6.154, 12.712], [8.92, 1.756, 24.746], [8.105, 9.429, 18.889], [5.411, 5.734, 21.131], [9.147, 4.137, 14.416], [0.773, 2.241, 17.428], [2.334, 4.172, 17.222], [0.954, 4.12, 13.782], [9.726, 0.637, 16.486], [0.572, 7.772, 11.3], [4.689, 0.883, 18.374], [5.52, 6.468, 13.962], [5.626, 0.517, 14.176], [7.256, 9.537, 16.565], [6.989, 10.267, 12.666], [9.087, 6.698, 14.191], [2.565, 9.748, 16.236], [4.942, 10.302, 16.23], [9.667, 7.235, 16.61], [4.858, 2.537, 13.421], [2.586, 4.45, 19.761], [10.409, 0.542, 14.465], [7.642, 4.284, 16.549], [7.799, 3.562, 12.115], [9.208, 2.974, 20.544], [7.205, 1.301, 19.594], [9.87, 4.208, 17.081], [0.969, 2.296, 15.008], [0.932, 6.01, 14.943], [2.473, 7.85, 14.843], [3.871, 2.7, 15.504], [0.754, 5.829, 18.963], [0.246, 10.483, 11.702], [9.036, 8.824, 12.859]]}, "notes_on_the_results": {"known_limit": "Where our DFT code holds a lanthanide's 4f shell in the core, it uses pslibrary's PAW files with an added f projector. That projector was set by agreement with VASP, so a repeat in VASP isn't wholly independent. "}, "run_times": ["melt and quench of 2 cells with the learned potential PET-MAD, 64 runs (174 atoms): 3,325 to 5,804 s each on 4 vCPUs (AMD EPYC, Intel Xeon).", "r²SCAN relaxation in our DFT code, 128 runs (174 atoms): 193 to 1,130 s each on 16 vCPUs (AMD EPYC, Intel Xeon).", "HSE06 single point in our DFT code, 4 runs (174 atoms): 570 to 1,102 s each on 16 vCPUs (AMD EPYC, Intel Xeon)."]}